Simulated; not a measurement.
{"formula": "Ba2NdMoO6", "space_group": "C2/m", "property": "lattice thermal conductivity", "of": {"temperature_K": 300}, "method": {"name": "harmonic phonons by finite displacements in r²SCAN+U", "program": "Our DFT code for the forces and phonopy 4.13 for the interpolation, with our own scripts for the force constants and sums", "known_error": "In our tests of r²SCAN, 11 of 136 crystals with a measured structure had an imaginary mode, and in 7 crystals whose lowest mode was at 20i to 73i cm⁻¹, VASP's lay within 9 cm⁻¹ of it."}, "notes": ["Our tests of these vibrations against measurement had no crystal with a partly filled 4f shell in the core.", "The remaining notes are on the crystal's structure and ground state.", "A measured crystal that otherwise matches it is reported with a distortion to a lower symmetry, which the calculated one lacks.", "Nd is calculated as trivalent, with its 4f electrons held in the core, so their moment and levels are left out. Its PAW file is pslibrary's, regenerated with an added f projector that was set by agreement with VASP.", "The gap in r²SCAN+U may be too narrow, but a U on Mo or W can also open a gap in a crystal that is really a metal.", "r²SCAN+U can choose the wrong magnetic order, or give one to a crystal that really has none.", "A U can give moments to a compound with one d electron that really has none, as it does the metal SrVO₃, and VO₂, whose ions really pair.", "With a U, an order of the d orbitals can distort a crystal far more than it really does."], "caution": "Some of these results are doubtful; see the notes after them.", "values": {"conductivity_W_per_m_K": null}, "structure": {"cell": {"a": 8.408, "b": 8.701, "c": 5.994, "beta": 134.44}, "sites": [["Ba", "4g", 0, 0.2523, 0], ["Nd", "2c", 0, 0, 0.5], ["Mo", "2d", 0, 0.5, 0.5], ["O", "4h", 0, 0.2675, 0.5], ["O", "4i", 0.2328, 0, 0.4121], ["O", "4i", 0.3131, 0, 0.037]], "relaxed_in": "r²SCAN+U (U = 2.7 eV on Mo)", "starting_structure": "a calculated one from the Materials Project"}, "ground_state": {"method": "r²SCAN+U", "program": "our DFT code", "energy_above_hull_meV_per_atom": 5, "magnetic_order_without_4f_moments": "antiferromagnetic"}, "notes_on_the_results": {"notes": ["No conductivity was calculated, since the Boltzmann equation needs every phonon to be real.", "There are imaginary modes at 1 of the 6 wavevectors that were calculated. The lowest calculated mode is 22i cm⁻¹ at Γ. It has 86% of its kinetic energy on O and 14% on Ba. O moves furthest. So the crystal would probably distort at 0 K, unless zero-point motion prevents it. Heat can make such a structure stable, which harmonic phonons can't show.", "Its d or f orbitals are ordered, and how its modes split depends on which of their states the search found.", "The remaining notes are on the crystal's structure and ground state.", "The crystal's relaxation began in space group I4/m with 10 atoms in the primitive cell, and didn't keep that symmetry."]}, "run_times": {"this_property": ["Our DFT code, r²SCAN+U single point, 92 runs (spin-polarised): from 37 s (20 atoms, 192 k-points) to 6.2 min (40 atoms, 96 k-points) on 16 vCPUs (AMD EPYC), summing to 4.4 h.", "Our DFT code, PBEsol+U single point, 4 runs (20 atoms, spin-polarised): from 9 s (18 k-points, light settings) to 41 s (32 k-points) on 4 vCPUs (AMD EPYC), summing to 76 s.", "Our DFT code, PBEsol+U single point, 2 runs (20 atoms, 144 k-points, spin-polarised): 19 to 21 s each on 16 vCPUs (AMD EPYC).", "Our DFT code, PBEsol+U search for the lowest filling of the orbitals, 2 runs (20 atoms, 8 k-points, spin-polarised, light settings): 13 to 63 s each on 4 vCPUs (AMD EPYC).", "Our DFT code, PBEsol+U relaxation (20 atoms, 72 k-points, spin-polarised, 10 steps): 94 s on 16 vCPUs (AMD EPYC).", "Our DFT code, PBEsol+U single point with band energies, 2 runs (20 atoms, 144 k-points, spin-polarised): 27 s (bands at 42 k-points) and 49 s (bands at 150 k-points) on 16 vCPUs (AMD EPYC).", "Our DFT code, PBEsol+U DFPT permittivity and Born charges with their ground state (20 atoms, 72 k-points, 288-point k-mesh for the field's response in a reduced basis, spin-polarised): 8.1 min on 16 vCPUs (AMD EPYC).", "phonopy, phonon spectrum and thermal properties from given force constants (10 atoms): 6 s on 4 vCPUs (AMD EPYC).", "phonopy, phonon density of states from given force constants (10 atoms): 3 s on 4 vCPUs (AMD EPYC).", "Together these used 74 vCPU-hours."]}}